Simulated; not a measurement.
{"formula": "C7H7NO", "space_group": "P2_1/c", "property": "band gap", "method": {"name": "HSE06, without phonons or spin–orbit coupling, but for the values that name the coupling", "program": "dft", "known_error": ""}, "notes": ["HSE06's band edges were sought on its k-mesh, at points where the ground state's bands lie at or near their edges, and where its own levels pointed to a narrower gap. So a place that symmetry doesn't fix is usually taken from those bands, and is only rough.", "Coordinates of k are in the reciprocal axes of the conventional cell."], "structure": {"cell": {"a": 7.158, "b": 12.808, "c": 6.5, "beta": 109.97}, "sites": [["C", "4e", 0.089, 0.0703, 0.234], ["C", "4e", 0.12, 0.1476, 0.4249], ["C", "4e", 0.1987, 0.525, 0.844], ["C", "4e", 0.2508, 0.6237, 0.8048], ["C", "4e", 0.2475, 0.0923, 0.6299], ["C", "4e", 0.3733, 0.6659, 0.0116], ["C", "4e", 0.3924, 0.5926, 0.1716], ["H", "4e", -0.0195, 0.1701, 0.4465], ["H", "4e", 0.0686, 0.554, 0.3505], ["H", "4e", 0.149, 0.1005, 0.1119], ["H", "4e", 0.1941, 0.2198, 0.4056], ["H", "4e", 0.2098, 0.6629, 0.6491], ["H", "4e", 0.4423, 0.7421, 0.0386], ["H", "4e", 0.4734, 0.5919, 0.3453], ["O", "4e", 0.308, 0.124, 0.8171], ["N", "4e", 0.2848, 0.507, 0.0667]], "relaxed_in": "r²SCAN+rVV10", "starting_structure": "a measured one from the Crystallography Open Database"}, "values": {"band_gap_eV": 3.86, "gap_type": "indirect, but nearly direct", "valence_top_at": "zone-boundary point k = (0.5, 0, 0)", "conduction_bottom_at": "near k = (0.37, 0, −0.17)", "least_direct_gap_eV": 3.89, "least_direct_gap_at": "zone-boundary point k = (0.5, 0, 0)", "band_gap_with_spin_orbit_eV": 3.86}, "ground_state": {"method": "r²SCAN+rVV10", "program": "dft", "energy_above_hull_meV_per_atom": 192, "band_gap_eV": 3.03, "magnetic_order": "none"}, "notes_on_the_results": {"notes": ["At their nearest, the two edges' k-points lie 0.24 Å⁻¹ apart.", "Spin–orbit coupling doesn't change the gap in r²SCAN on this structure, and so is taken not to change HSE06's.", "The remaining notes are on the crystal's structure and ground state.", "Its volume ends 6% smaller than in the measured structure from which it began. The calculation leaves out thermal and zero-point expansion."]}, "run_times": {"this_property": ["HSE06 single point with band energies (64 atoms, 12 k-points, bands at 7 k-points): 25 s on 16 vCPUs (AMD EPYC).", "r²SCAN single point, 2 runs (64 atoms): 4 s (18 k-points) and 12 s (90 k-points) on 16 vCPUs (AMD EPYC).", "r²SCAN single point with band energies, 3 runs (64 atoms, 18 k-points): from 8 s (bands at 10 k-points) to 21 s (bands at 56 k-points) on 16 vCPUs (AMD EPYC), summing to 43 s.", "r²SCAN+SOC single point with band energies (64 atoms, 18 k-points, with a search for the band edges over many further k-points): 35 s on 16 vCPUs (AMD EPYC).", "Together these used 32 vCPU-minutes.", "Of these, the runs added for a study of the band edges with spin–orbit coupling (methods run: r²SCAN, r²SCAN+SOC) used 25 vCPU-minutes.", "A calculation may also rest on runs that weren't added for it."]}}